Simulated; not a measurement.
{"formula": "Hf3MnFe2", "space_group": "P4/mmm", "property": "relaxed structure and formation energy", "method": {"name": "r²SCAN", "program": "our DFT code", "known_error": "On magnetic metals in our tests, it missed measured formation enthalpies by 0.08 eV per atom and volumes by 2% on average. Its competing phases and elements may have used any of our builds. Put on one zero, their energies agreed within 0.13 meV per atom in nine of ten, but about one magnetic run in fifty ended in another state."}, "notes": ["A learned potential took the relaxation's first steps, and DFT finished it. No distortion of lower symmetry was looked for, except any that an order of spins or orbitals brings, so the crystal may be unstable against one.", "The values with spin–orbit coupling rest on a further run, with no atom moved and the spins started along c. All the others leave it out. In our tests on six compounds, our DFT code and VASP differed by 0.01 eV per atom on average in the coupling's effect on the formation energy.", "The hull is built from a list of measured and predicted phases of these elements, in the same method. Most of those were relaxed by a learned potential and then loosely by DFT, which in a few left the potential's cell as it was.", "In our tests the cohesive energies of 22 transition metals missed by 0.4 eV per atom on average, and a compound carries its elements' errors in proportion.", "The states at the Fermi level are averaged over about 0.1 eV.", "A label such as Hf1 counts that element's sites, in the structure's order.", "Our list of phases has no other structure of this formula, so none was compared.", "r²SCAN puts the magnetic metals Cr, Fe and Co too low in energy beside many of their compounds, so one that has been made can seem unstable, most of all where that element is among its competing phases. In our tests, the formation energies of CoSb, Co₂P, Zr₂Co, HfCo₂, FeGe, FeSi and Cr₃Si lay about 0.1 to 0.2 eV per atom above measured ones, but those of Pt's alloys with Cr or Fe (CrPt₃, FePt, FePt₃ and Fe₃Pt) lay about as far below.", "r²SCAN can give a metal moments that are too large, or that the real one lacks, and can choose the wrong order."], "caution": "Some of these results are doubtful; see the notes after them.", "values": {"formation_energy_eV_per_atom": -0.09, "energy_above_hull_meV_per_atom": 86, "cohesive_energy_eV_per_atom": 5.36, "band_gap_eV": 0.0, "states_at_fermi_level_per_eV_per_atom": 0.67, "unenhanced_sommerfeld_coefficient_mJ_per_K2_per_mol_of_atoms": 1.57, "density_g_per_cm3": 12.12, "volume_Å3_per_atom": 16.03, "magnetic_order": "antiferromagnetic", "kind_of_order_is_decided_in_this_method": true, "net_moment_μB_per_formula_unit": 0.0, "formation_energy_with_spin_orbit_eV_per_atom": -0.102, "band_gap_with_spin_orbit_eV": 0.0, "states_at_fermi_level_with_spin_orbit_per_eV_per_atom": 0.67, "dimensions_of_bonding": 3, "is_polar": false, "nearest_neighbours_Å": {"Hf–Fe": 2.71, "Hf–Mn": 2.81}, "neighbours": {"Hf1": "8 Fe at 2.73 Å and 6 Hf (2 at 3.09 and 4 at 3.17 Å)", "Hf2": "4 Fe at 2.71 Å, 4 Mn at 2.81 Å and 6 Hf (1 at 3.09, 4 at 3.17 and 1 at 3.40 Å)", "Mn": "8 Hf at 2.81 Å, 4 Mn at 3.17 Å and 2 Fe at 3.22 Å", "Fe": "8 Hf (4 at 2.71 and 4 at 2.73 Å), 5 Fe (1 at 3.12 and 4 at 3.17 Å) and 1 Mn at 3.22 Å"}, "lowest_mixture_of_other_formulas": [{"formula": "HfFe2", "space_group": "Fd-3m", "share_of_atoms": 0.5, "formation_energy_eV_per_atom": -0.256, "structure_is_from": "the Materials Project"}, {"formula": "HfMn2", "space_group": "P6_3/mmc", "share_of_atoms": 0.25, "formation_energy_eV_per_atom": -0.192, "structure_is_from": "the Materials Project"}, {"formula": "Hf", "share_of_atoms": 0.25}], "energy_above_that_mixture_meV_per_atom": 86}, "structure": {"cell": {"a": 3.171, "c": 9.566}, "sites": [["Hf", "1a", 0, 0, 0], ["Hf", "2g", 0, 0, 0.3225], ["Mn", "1d", 0.5, 0.5, 0.5], ["Fe", "2h", 0.5, 0.5, 0.1631]], "relaxed_in": "r²SCAN", "before_relaxation": {"source": "a calculated one from the Alexandria database", "space_group": "P4/mmm", "cell": {"a": 3.138, "c": 9.444}, "sites": [["Hf", "1a", 0, 0, 0], ["Hf", "2g", 0, 0, 0.3332], ["Mn", "1d", 0.5, 0.5, 0.5], ["Fe", "2h", 0.5, 0.5, 0.164]]}}, "notes_on_the_results": {"notes": ["The formation energy is relative to hcp Hf, antiferromagnetic δ-Mn (lower in r²SCAN than its usual form) and ferromagnetic bcc Fe.", "The relaxed crystal is itself among the listed phases, one from Alexandria.", "Against the structure on which the magnetic orders were first compared, the lowest one's relaxation strains the crystal by up to 2.0% and shifts atoms by up to 0.04 Å."]}, "run_times": {"relaxation_and_ground_state": ["The learned potential PET-OMat, first guess at the structure, which DFT may not use (6 atoms): 6 s on 4 vCPUs (Intel Xeon).", "Our DFT code, r²SCAN single point, 22 runs: from 8 s (6 atoms, 486 k-points, light settings) to 58 s (12 atoms, 324 k-points, spin-polarised, light settings) on 4 vCPUs (AMD EPYC), summing to 9.4 min.", "Our DFT code, r²SCAN single point, 8 runs (spin-polarised): from 18 s (12 atoms, 256 k-points, light settings) to 2.0 min (24 atoms, 256 k-points) on 16 vCPUs (AMD EPYC), summing to 7.4 min.", "Our DFT code, r²SCAN relaxation, 11 runs: from 8 s (6 atoms, 1,024 k-points, 4 steps) to 73 s (24 atoms, 108 k-points, spin-polarised, 5 steps) on 16 vCPUs (AMD EPYC), summing to 5.7 min.", "Our DFT code, r²SCAN relaxation (6 atoms, 392 k-points, 5 steps): 14 s on 4 vCPUs (AMD EPYC).", "Our DFT code, r²SCAN single point, 11 runs (spin-polarised, light settings): from 36 s (6 atoms, 432 k-points) to 4.3 min (12 atoms, 243 k-points) on 4 vCPUs (AMD EPYC), summing to 14 min.", "Our DFT code, r²SCAN relaxation (12 atoms, 243 k-points, spin-polarised, 8 steps): 2.1 min on 16 vCPUs (AMD EPYC).", "Our DFT code, r²SCAN single point with band energies (12 atoms, 484 k-points, bands at 147 k-points, spin-polarised): 46 s on 16 vCPUs (AMD EPYC).", "Our DFT code, r²SCAN single point with density of states (12 atoms, 98 k-points, 784-point k-mesh for the density of states, spin-polarised): 18 s on 16 vCPUs (AMD EPYC).", "Our DFT code, r²SCAN+SOC single point with density of states (12 atoms, 98 k-points, 784-point k-mesh for the density of states): 72 s on 16 vCPUs (AMD EPYC).", "Together these used 6.3 vCPU-hours."]}}